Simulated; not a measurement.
{"material": "PtSeTe on In₂Se₃-oct", "family": "stacked monolayers of unlike semiconductors", "design": {"first": "In2Se3-oct", "second": "PtSeTe"}, "what": "The band offsets of one monolayer on another. The barrier for an electron is the second sheet's conduction edge less the first's, and for a hole the first's valence edge less the second's. Where a sheet's two faces are of different elements, the one named last faces the other sheet. A polar sheet's free structure may be given either way up. No sheet's stability was tested. Structures are Cartesian, in Å.", "method": "Each free sheet is relaxed in r²SCAN+rVV10 within its structure type, after a rough relaxation in PBEsol. Its band edges against the vacuum are HSE06's, with r²SCAN's shift by spin–orbit coupling. A slightly strained common cell, relaxed in r²SCAN+rVV10, adds the dipole that joining makes. It stands for a twisted or incommensurate stack, on which the spacing and binding depend. The sheets' mixing of states and screening of each other are left out, as are excitons, and an alloy is one ordered cell. All is in VASP, without spin polarisation.", "check_against_measurements": {"summary": "No barrier for electrons was scored against a measurement in this family. Five between dichalcogenides of Mo, W or Pt were missed by 0.07 eV on average (Baranowski 2017, Li 2021, Catanzaro 2023, Zhao 2024, Zhang 2025). The one that was found for another sheet, from MoS₂ into BN, is converted from two measurements for holes that disagree (Xing 2020, Huberich 2026), and the calculation is 1.3 eV under their mean. The barrier for holes failed its check, mostly through doubtful measurements that it missed by up to 2.8 eV, as from WSe₂ into SnS₂ (Zribi 2019). It was 0.4 to 0.5 eV too small into BN from three dichalcogenides (Ulstrup 2019, Sushko 2020, Magorrian 2022), and 0.4 too large from MoSe₂ into PbI₂ (Xiao 2020). From WS₂ into GaS it is 0.97 eV, against 0.58 for stoichiometric GaS and 0.92 for a sulphur-poor film (Lu 2021). The least change below is a guess from those misses. No binding energy was checked.", "properties": {"barrier for electrons": {"bar": "unchecked", "least_change_taken_as_resolved": "0.6 eV"}}, "failed": {"barrier for holes": "an error in a change of 1.12 eV, against a bar of 0.35 and 1.07 for predicting no change, mostly through three doubtful measurements among nine"}}, "caution": "Some of these results are doubtful; see the notes after them.", "first": {"name": "In2Se3-oct", "formula": "In2Se3", "structure_type": "the polar α form, whose octahedral In is nearer the other sheet for oct, and whose tetrahedral In for tet", "edges_against_the_facing_vacuum_eV": {"r2SCAN": {"valence": -6.705, "conduction": -5.499}, "HSE06": {"valence": -6.989, "conduction": -5.432}, "HSE06_with_spin_orbit_shift": {"valence": -6.934, "conduction": -5.43}}, "edges_in_this_cell's_zone": ["Γ", "Γ"], "gap_eV": 1.504, "least_direct_gap_eV": 1.504, "vacuum_rise_from_far_to_facing_side_eV": 1.433, "before_relaxing": {"symbols": ["Se", "In", "Se", "In", "Se"], "cell": [[4.0348, 0.0, 0.0], [-2.0174, 3.494239, 0.0], [0.0, 0.0, 20.217328]], "positions": [[0.0, 0.0, 7.0], [0.0, 2.329493, 8.199109], [0.0, 2.329493, 10.819109], [2.0174, 1.164746, 12.018218], [0.0, 0.0, 13.217328]]}, "relaxed": {"symbols": ["Se", "In", "Se", "In", "Se"], "cell": [[4.032916, 0.0, 0.0], [-2.016458, 3.492607, 0.0], [0.0, 0.0, 20.744168]], "positions": [[0.0, 0.0, 7.0], [-0.0, 2.328405, 8.237844], [-0.0, 2.328405, 10.748834], [2.016458, 1.164202, 12.42927], [0.0, 0.0, 13.744168]]}}, "second": {"name": "PtSeTe", "formula": "PtTeSe", "structure_type": "octahedra, like CdI₂", "edges_against_the_facing_vacuum_eV": {"r2SCAN": {"valence": -4.976, "conduction": -3.849}, "HSE06": {"valence": -5.115, "conduction": -3.682}, "HSE06_with_spin_orbit_shift": {"valence": -4.844, "conduction": -3.713}}, "edges_in_this_cell's_zone": ["Γ", "0.82 Å⁻¹ from Γ"], "gap_eV": 1.131, "least_direct_gap_eV": 1.656, "vacuum_rise_from_far_to_facing_side_eV": -0.883, "before_relaxing": {"symbols": ["Se", "Pt", "Te"], "cell": [[3.6608, 0.0, 0.0], [-1.8304, 3.170346, 0.0], [0.0, 0.0, 17.188142]], "positions": [[-0.0, 2.113564, 7.0], [0.0, 0.0, 8.444454], [1.8304, 1.056782, 10.188142]]}, "relaxed": {"symbols": ["Se", "Pt", "Te"], "cell": [[3.832608, 0.0, 0.0], [-1.916304, 3.319136, 0.0], [0.0, 0.0, 16.727501]], "positions": [[-0.0, 2.212757, 7.0], [-0.0, 0.0, 8.309944], [1.916304, 1.106379, 9.727501]]}}, "alignment": "type III, with the conduction edge of In₂Se₃-oct 0.18 eV below the valence edge of PtSeTe", "barriers_from_first_into_second_eV": {"electron": 1.311, "hole": -1.683}, "stack": {"principal_strains": [[-0.0054, -0.0054], [0.0055, 0.0055]], "spacing_A": 3.532, "rigid_binding_meV_per_A2": 14.78, "rise_of_second_sheet_by_the_dipole_eV": -0.406, "before_relaxing": {"symbols": ["Se", "In", "Se", "In", "Se", "Se", "In", "Se", "In", "Se", "Se", "In", "Se", "In", "Se", "Se", "In", "Se", "In", "Se", "Se", "In", "Se", "In", "Se", "Se", "In", "Se", "In", "Se", "Se", "In", "Se", "In", "Se", "Se", "In", "Se", "In", "Se", "Se", "In", "Se", "In", "Se", "Se", "In", "Se", "In", "Se", "Se", "In", "Se", "In", "Se", "Se", "In", "Se", "In", "Se", "Se", "Pt", "Te", "Se", "Pt", "Te", "Se", "Pt", "Te", "Se", "Pt", "Te", "Se", "Pt", "Te", "Se", "Pt", "Te", "Se", "Pt", "Te", "Se", "Pt", "Te", "Se", "Pt", "Te", "Se", "Pt", "Te", "Se", "Pt", "Te", "Se", "Pt", "Te", "Se", "Pt", "Te"], "cell": [[13.894754, 0.0, 0.0], [6.947377, 12.033211, 0.0], [0.0, 0.0, 26.900669]], "positions": [[3.473688, 6.016605, 7.0], [5.789481, 6.016605, 8.237844], [5.789481, 6.016605, 10.748834], [4.631584, 4.01107, 12.42927], [3.473688, 6.016605, 13.744168], [6.947377, 8.022141, 7.0], [9.263169, 8.022141, 8.237844], [9.263169, 8.022141, 10.748834], [8.105273, 6.016605, 12.42927], [6.947377, 8.022141, 13.744168], [10.421065, 10.027676, 7.0], [12.736858, 10.027676, 8.237844], [12.736858, 10.027676, 10.748834], [11.578961, 8.022141, 12.42927], [10.421065, 10.027676, 13.744168], [0.0, 0.0, 7.0], [2.315793, 0.0, 8.237844], [2.315793, 0.0, 10.748834], [8.105273, 10.027676, 12.42927], [0.0, 0.0, 13.744168], [3.473688, 2.005535, 7.0], [5.789481, 2.005535, 8.237844], [5.789481, 2.005535, 10.748834], [4.631584, 0.0, 12.42927], [3.473688, 2.005535, 13.744168], [6.947377, 4.01107, 7.0], [9.263169, 4.01107, 8.237844], [9.263169, 4.01107, 10.748834], [8.105273, 2.005535, 12.42927], [6.947377, 4.01107, 13.744168], [10.421065, 6.016605, 7.0], [12.736858, 6.016605, 8.237844], [12.736858, 6.016605, 10.748834], [11.578961, 4.01107, 12.42927], [10.421065, 6.016605, 13.744168], [13.894754, 8.022141, 7.0], [16.210546, 8.022141, 8.237844], [16.210546, 8.022141, 10.748834], [15.052649, 6.016605, 12.42927], [13.894754, 8.022141, 13.744168], [17.368442, 10.027676, 7.0], [5.789481, 10.027676, 8.237844], [5.789481, 10.027676, 10.748834], [4.631584, 8.022141, 12.42927], [17.368442, 10.027676, 13.744168], [6.947377, 0.0, 7.0], [9.263169, 0.0, 8.237844], [9.263169, 0.0, 10.748834], [15.052649, 10.027676, 12.42927], [6.947377, 0.0, 13.744168], [10.421065, 2.005535, 7.0], [12.736858, 2.005535, 8.237844], [12.736858, 2.005535, 10.748834], [11.578961, 0.0, 12.42927], [10.421065, 2.005535, 13.744168], [13.894754, 4.01107, 7.0], [2.315793, 4.01107, 8.237844], [2.315793, 4.01107, 10.748834], [1.157896, 2.005535, 12.42927], [13.894754, 4.01107, 13.744168], [17.945649, 7.266509, 19.900669], [18.480062, 9.426316, 18.590725], [16.342408, 8.809228, 17.173168], [14.204754, 8.192141, 19.900669], [14.739167, 10.351948, 18.590725], [12.601513, 9.73486, 17.173168], [15.273581, 4.489615, 19.900669], [15.807994, 6.649421, 18.590725], [13.67034, 6.032333, 17.173168], [10.463859, 9.117773, 19.900669], [10.998272, 11.277579, 18.590725], [8.860618, 10.660491, 17.173168], [11.532686, 5.415246, 19.900669], [12.067099, 7.575053, 18.590725], [9.929445, 6.957965, 17.173168], [12.601513, 1.71272, 19.900669], [13.135926, 3.872526, 18.590725], [10.998272, 3.255438, 17.173168], [7.79179, 6.340878, 19.900669], [8.326204, 8.500685, 18.590725], [6.18855, 7.883596, 17.173168], [8.860618, 2.638351, 19.900669], [9.395031, 4.798158, 18.590725], [7.257377, 4.18107, 17.173168], [16.876822, 10.969036, 19.900669], [10.463858, 1.095632, 18.590725], [8.326204, 0.478544, 17.173168], [5.119722, 3.563983, 19.900669], [5.654136, 5.72379, 18.590725], [3.516482, 5.106702, 17.173168], [13.135927, 11.894667, 19.900669], [6.722963, 2.021263, 18.590725], [4.585309, 1.404175, 17.173168], [2.447654, 0.787088, 19.900669], [2.982068, 2.946895, 18.590725], [14.739167, 2.329807, 17.173168], [6.722963, 10.043404, 19.900669], [0.31, 0.17, 18.590725], [19.014476, 11.586123, 17.173168]]}, "relaxed": {"symbols": ["Se", "In", "Se", "In", "Se", "Se", "In", "Se", "In", "Se", "Se", "In", "Se", "In", "Se", "Se", "In", "Se", "In", "Se", "Se", "In", "Se", "In", "Se", "Se", "In", "Se", "In", "Se", "Se", "In", "Se", "In", "Se", "Se", "In", "Se", "In", "Se", "Se", "In", "Se", "In", "Se", "Se", "In", "Se", "In", "Se", "Se", "In", "Se", "In", "Se", "Se", "In", "Se", "In", "Se", "Se", "Pt", "Te", "Se", "Pt", "Te", "Se", "Pt", "Te", "Se", "Pt", "Te", "Se", "Pt", "Te", "Se", "Pt", "Te", "Se", "Pt", "Te", "Se", "Pt", "Te", "Se", "Pt", "Te", "Se", "Pt", "Te", "Se", "Pt", "Te", "Se", "Pt", "Te", "Se", "Pt", "Te"], "cell": [[13.894754, 0.0, 0.0], [6.947377, 12.033211, 0.0], [0.0, 0.0, 27.017352]], "positions": [[17.366182, 6.018663, 7.001999], [5.789285, 6.017082, 8.248579], [5.788884, 6.017605, 10.760289], [4.62066, 4.013292, 12.424613], [17.369939, 6.035587, 13.761255], [6.950117, 8.02403, 7.002585], [9.265967, 8.021927, 8.249751], [9.266614, 8.024404, 10.76272], [8.111695, 6.015724, 12.422294], [6.96565, 8.023188, 13.756598], [10.422758, 10.029369, 7.001894], [12.737602, 10.026806, 8.250908], [12.738335, 10.027003, 10.764242], [11.583038, 8.022511, 12.441818], [10.427917, 10.022435, 13.781968], [0.001486, 0.001658, 7.005943], [2.317561, -0.00098, 8.252214], [2.317168, 0.001579, 10.767231], [8.113552, 10.036436, 12.439173], [0.005513, -0.000289, 13.789378], [3.470891, 2.006731, 7.00373], [5.788798, 2.003598, 8.249478], [5.788846, 2.002716, 10.762232], [4.628031, 8.9e-05, 12.440836], [3.462733, 2.015553, 13.774], [6.946412, 4.009197, 7.00192], [9.263009, 4.010687, 8.249397], [9.264458, 4.009411, 10.762165], [8.104735, 1.994483, 12.429343], [6.937294, 4.007192, 13.744964], [10.423028, 6.015143, 7.001948], [12.737914, 6.018589, 8.251166], [12.73646, 6.018443, 10.764875], [11.581431, 4.001767, 12.440485], [10.427866, 5.999565, 13.766303], [13.894453, 8.022345, 7.0], [16.209063, 8.02391, 8.250485], [16.207478, 8.023502, 10.763721], [15.045479, 6.019105, 12.441885], [13.897522, 8.024165, 13.787284], [17.369241, 10.028, 7.001887], [5.789302, 10.027371, 8.250861], [5.789536, 10.028949, 10.76554], [18.528836, 8.030691, 12.429304], [17.3749, 10.033424, 13.781288], [6.947105, -0.002052, 7.000849], [9.260956, -0.001895, 8.251306], [9.263214, -0.00374, 10.765295], [15.052795, 10.026674, 12.448496], [6.933253, -0.002614, 13.777818], [10.421318, 2.002328, 7.004043], [12.735797, 2.006089, 8.253123], [12.736451, 2.004563, 10.76898], [11.582904, -0.001421, 12.454114], [10.412207, 1.993567, 13.776749], [13.892571, 4.010449, 7.004439], [2.315499, 4.013117, 8.251137], [2.311689, 4.01193, 10.765361], [15.047046, 2.007351, 12.455432], [13.891205, 4.014492, 13.78639], [17.936997, 7.272627, 20.011762], [18.470751, 9.43208, 18.707774], [16.338464, 8.802027, 17.295608], [14.207322, 8.194159, 20.000083], [14.739112, 10.352734, 18.696876], [12.600475, 9.737328, 17.288498], [15.278207, 4.483741, 20.009029], [15.805364, 6.645973, 18.705085], [13.669867, 6.028668, 17.294046], [10.463929, 9.117781, 20.005503], [10.995952, 11.272286, 18.702245], [8.849461, 10.663424, 17.298294], [11.548057, 5.417412, 20.00928], [12.070909, 7.578582, 18.701919], [9.92215, 6.969754, 17.314592], [12.603321, 1.714709, 20.010501], [13.142984, 3.871351, 18.705161], [11.006356, 3.267197, 17.304395], [7.792224, 6.346456, 20.017352], [8.320464, 8.506234, 18.714251], [6.174504, 7.882075, 17.324287], [8.869523, 2.639668, 20.012405], [9.403804, 4.803937, 18.720698], [7.265287, 4.185794, 17.336303], [16.871452, 10.977946, 20.002711], [10.46771, 1.101266, 18.704275], [8.337106, 0.485143, 17.299642], [5.117245, 3.553029, 20.015728], [5.650675, 5.722069, 18.726617], [3.518344, 5.090146, 17.319147], [13.135231, 11.886692, 20.004008], [6.727893, 2.016555, 18.71637], [4.594795, 1.397646, 17.307348], [2.44265, 0.776946, 20.009636], [2.981565, 2.935501, 18.711503], [14.741383, 2.321964, 17.294689], [6.71311, 10.049541, 20.011536], [0.305053, 0.169491, 18.707027], [19.011412, 11.58985, 17.294154]]}}, "notes_on_the_results": {"warnings": ["Whatever its alignment is said to be, the junction has next to no gap, by HSE06's or r²SCAN's edges or at the k-points of the strained stack. Electrons can then cross between the sheets, which the stack's coarse k-mesh counts badly, so the dipole, the barriers and the type of alignment are unreliable."]}, "run_times": ["r²SCAN+rVV10 relaxation of a free sheet in VASP, on 8×8 k-points, 2 runs (3 to 5 atoms): 278 to 721 s each on 16 vCPUs (AMD EPYC).", "r²SCAN and HSE06 bands of a free sheet in VASP, on 12×12 k-points, 2 runs (3 to 5 atoms): 87 to 525 s each on 16 vCPUs (Intel Xeon).", "r²SCAN bands of a free sheet with spin–orbit coupling in VASP, on 24×24 k-points, 2 runs (3 to 5 atoms): 518 to 746 s each on 16 vCPUs (AMD EPYC).", "r²SCAN+rVV10 search for the stack's spacing in VASP, on 2×2 k-points (99 atoms): 3,188 s on 60 vCPUs (AMD EPYC).", "r²SCAN+rVV10 relaxation of the stack in VASP, on 2×2 k-points (99 atoms): 3,098 s on 60 vCPUs (AMD EPYC).", "r²SCAN+rVV10 energy and dipole of the stack in VASP, on 2×2 k-points (99 atoms): 1,369 s on 60 vCPUs (AMD EPYC).", "r²SCAN+rVV10 energy and dipole of the stack's lower sheet in VASP, on 2×2 k-points (60 atoms): 709 s on 60 vCPUs (AMD EPYC).", "r²SCAN+rVV10 energy and dipole of the stack's upper sheet in VASP, on 2×2 k-points (39 atoms): 402 s on 60 vCPUs (AMD EPYC)."]}